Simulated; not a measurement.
{"formula": "LiBr", "space_group": "Fm-3m", "property": "the optical frequencies, with the atoms that move in each", "method": {"name": "lattice dynamics at Γ, starting from the crystal as relaxed in revPBE", "program": "our DFT code", "run_in": "revPBE", "as_run": ["Our DFT code calculated the vibrations at Γ by perturbation theory in revPBE, for the relaxed crystal."], "in_general": "The harmonic frequencies at the zone centre of the primitive cell are calculated in the ground state's own method and magnetic order, for a metal or an insulator. They leave out the longitudinal shift, anharmonicity and the rest of the zone, so they can't show that a crystal is stable. Against 15 or more crystals' measurements, r²SCAN's and HSE06's highest frequency was typically 2 or 3% off, more if soft. Our DFT code gives the force constants, or VASP the forces on displaced atoms, from which our own scripts take them. The scripts impose the crystal's symmetry and the acoustic sum rule, and find the modes."}, "notes": ["Our DFT code calculated the vibrations at Γ by perturbation theory in revPBE, for the relaxed crystal."], "values": {"lowest_optical_vibration_at_Γ_in_cm⁻¹": 113, "highest_vibration_at_Γ_without_the_longitudinal_shift_in_cm⁻¹": 113}, "structure": {"cell": {"a": 5.611}, "sites": [["Li", "4a", 0, 0, 0], ["Br", "4b", 0.5, 0.5, 0.5]], "relaxed_in": "revPBE", "starting_structure": "a measured one from the Crystallography Open Database"}, "notes_on_the_results": {"notes": ["Optical vibrations at Γ in cm⁻¹: 113 (×3). Its kinetic energy is 92% Li. In a polar crystal these are the transverse frequencies.", "Each element's frequency in cm⁻¹, if one of its atoms moved in every primitive cell, all in step, with the other atoms held, as a root mean square over sites and directions: Li 109 and Br 32. That leaves out the forces between an atom and its own copies, the nearest 4.0 Å away, so an atom that moved alone could be far faster. The root mean square of all the frequencies at Γ, with the three acoustic ones as zero, is 80 cm⁻¹."]}, "run_times": {"this_calculation": ["Our DFT code, revPBE DFPT Γ-point phonons with their ground state (2 atoms, 6×6×6 k-mesh): 2 s on 4 vCPUs (Intel Xeon)."]}}